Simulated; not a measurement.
{"formula": "C14H8Cl4N2OS", "space_group": "P-1", "property": "electric field gradients and quadrupole couplings", "method": {"name": "r²SCAN+rVV10", "program": "dft", "known_error": "In our tests on 74 crystals, 83 quadrupole couplings of various elements lay typically 10% from the measured ones, and within 25% four times in five, though small ones can be far off."}, "notes": ["The gradients are for atoms at rest. Vzz is the tensor's principal value of largest size. A coupling is the size of eQVzz/h, for the isotope's tabulated quadrupole moment Q (Stone, IAEA, INDC(NDS)-0833, 2021). A site's number counts its element's sites in the structure's order.", "Our tests had no ²H, and no ¹⁴N in a molecule. Where water or a CH₃, NH₃ or NH₄ group turns, a measured coupling is an average, and can be far smaller.", "The remaining notes are on the crystal's structure and ground state.", "In a crystal of molecules, the gap in r²SCAN+rVV10 was typically 35 to 45% narrower than by G₀W₀ in our tests."], "caution": "Some of these results are doubtful; see the notes after them.", "structure": {"cell": {"a": 6.906, "b": 10.769, "c": 10.792, "alpha": 99.6, "beta": 95.39, "gamma": 106.91}, "sites": [["C", "2i", 0.0081, 0.2537, 0.107], ["C", "2i", 0.0112, 0.0228, 0.3404], ["C", "2i", 0.0233, 0.3862, 0.151], ["C", "2i", 0.0321, 0.8665, 0.5988], ["C", "2i", 0.1202, 0.2363, 0.4828], ["C", "2i", 0.1465, 0.5737, 0.8807], ["C", "2i", 0.1715, 0.8369, 0.9615], ["C", "2i", 0.2082, 0.0134, 0.3644], ["C", "2i", 0.2169, 0.4821, 0.2278], ["C", "2i", 0.3176, 0.2285, 0.5021], ["C", "2i", 0.3275, 0.662, 0.9501], ["C", "2i", 0.3388, 0.7938, 0.9885], ["C", "2i", 0.3466, 0.6042, 0.4505], ["C", "2i", 0.3608, 0.1161, 0.4446], ["H", "2i", 0.0643, 0.4716, 0.3825], ["H", "2i", 0.0863, 0.3231, 0.5295], ["H", "2i", 0.1842, 0.8584, 0.6185], ["H", "2i", 0.1778, 0.9388, 0.9943], ["H", "2i", 0.4555, 0.6269, 0.9726], ["H", "2i", 0.4794, 0.8641, 0.0425], ["H", "2i", 0.4552, 0.3659, 0.6748], ["H", "2i", 0.5132, 0.1087, 0.4623], ["O", "2i", 0.3713, 0.5256, 0.1818], ["N", "2i", 0.202, 0.5142, 0.3546], ["N", "2i", 0.4752, 0.3327, 0.5839], ["S", "2i", 0.2913, 0.6238, 0.599], ["Cl", "2i", 0.1279, 0.4082, 0.8347], ["Cl", "2i", 0.1764, 0.0989, 0.7679], ["Cl", "2i", 0.2196, 0.2025, 0.1384], ["Cl", "2i", 0.2673, 0.8759, 0.2945]], "relaxed_in": "r²SCAN+rVV10", "starting_structure": "a measured one from the Crystallography Open Database"}, "values": {"sites": {"C1": {"Vzz_1e21_V_per_m2": -3.21, "asymmetry": 0.68}, "C2": {"Vzz_1e21_V_per_m2": 2.97, "asymmetry": 0.96}, "C3": {"Vzz_1e21_V_per_m2": 0.96, "asymmetry": 0.77}, "C4": {"Vzz_1e21_V_per_m2": 2.56, "asymmetry": 0.29}, "C5": {"Vzz_1e21_V_per_m2": 2.62, "asymmetry": 0.1}, "C6": {"Vzz_1e21_V_per_m2": -3.19, "asymmetry": 0.66}, "C7": {"Vzz_1e21_V_per_m2": 2.45, "asymmetry": 0.3}, "C8": {"Vzz_1e21_V_per_m2": -2.89, "asymmetry": 0.93}, "C9": {"Vzz_1e21_V_per_m2": 3.31, "asymmetry": 0.65}, "C10": {"Vzz_1e21_V_per_m2": -2.8, "asymmetry": 0.22}, "C11": {"Vzz_1e21_V_per_m2": 2.73, "asymmetry": 0.33}, "C12": {"Vzz_1e21_V_per_m2": 3.08, "asymmetry": 0.06}, "C13": {"Vzz_1e21_V_per_m2": 2.36, "asymmetry": 0.94}, "C14": {"Vzz_1e21_V_per_m2": 2.26, "asymmetry": 0.19}, "H1": {"Vzz_1e21_V_per_m2": 2.97, "asymmetry": 0.2, "isotope": "2H", "quadrupole_coupling_size_MHz": 0.205, "highest_NQR_line_MHz": 0.164}, "H2": {"Vzz_1e21_V_per_m2": 2.83, "asymmetry": 0.06, "isotope": "2H", "quadrupole_coupling_size_MHz": 0.195, "highest_NQR_line_MHz": 0.149}, "H3": {"Vzz_1e21_V_per_m2": 2.86, "asymmetry": 0.06, "isotope": "2H", "quadrupole_coupling_size_MHz": 0.198, "highest_NQR_line_MHz": 0.151}, "H4": {"Vzz_1e21_V_per_m2": 2.86, "asymmetry": 0.08, "isotope": "2H", "quadrupole_coupling_size_MHz": 0.198, "highest_NQR_line_MHz": 0.152}, "H5": {"Vzz_1e21_V_per_m2": 2.85, "asymmetry": 0.08, "isotope": "2H", "quadrupole_coupling_size_MHz": 0.197, "highest_NQR_line_MHz": 0.152}, "H6": {"Vzz_1e21_V_per_m2": 2.87, "asymmetry": 0.06, "isotope": "2H", "quadrupole_coupling_size_MHz": 0.198, "highest_NQR_line_MHz": 0.152}, "H7": {"Vzz_1e21_V_per_m2": 3.02, "asymmetry": 0.2, "isotope": "2H", "quadrupole_coupling_size_MHz": 0.209, "highest_NQR_line_MHz": 0.167}, "H8": {"Vzz_1e21_V_per_m2": 2.91, "asymmetry": 0.07, "isotope": "2H", "quadrupole_coupling_size_MHz": 0.201, "highest_NQR_line_MHz": 0.155}, "O": {"Vzz_1e21_V_per_m2": -15.3, "asymmetry": 0.02, "isotope": "17O", "quadrupole_coupling_size_MHz": 9.47, "highest_NQR_line_MHz": 2.84}, "N1": {"Vzz_1e21_V_per_m2": -6.46, "asymmetry": 0.48, "isotope": "14N", "quadrupole_coupling_size_MHz": 3.19, "highest_NQR_line_MHz": 2.78}, "N2": {"Vzz_1e21_V_per_m2": -7.32, "asymmetry": 0.45, "isotope": "14N", "quadrupole_coupling_size_MHz": 3.62, "highest_NQR_line_MHz": 3.12}, "S": {"Vzz_1e21_V_per_m2": 20.3, "asymmetry": 0.79, "isotope": "33S", "quadrupole_coupling_size_MHz": 34.1, "highest_NQR_line_MHz": 18.7}, "Cl1": {"Vzz_1e21_V_per_m2": 35.8, "asymmetry": 0.14, "Vzz_axis": "towards a neighbouring C", "isotope": "35Cl", "quadrupole_coupling_size_MHz": 70.7, "highest_NQR_line_MHz": 35.5}, "Cl2": {"Vzz_1e21_V_per_m2": 35.9, "asymmetry": 0.14, "Vzz_axis": "towards a neighbouring C", "isotope": "35Cl", "quadrupole_coupling_size_MHz": 70.9, "highest_NQR_line_MHz": 35.6}, "Cl3": {"Vzz_1e21_V_per_m2": 35.9, "asymmetry": 0.12, "Vzz_axis": "towards a neighbouring C", "isotope": "35Cl", "quadrupole_coupling_size_MHz": 70.8, "highest_NQR_line_MHz": 35.5}, "Cl4": {"Vzz_1e21_V_per_m2": 36.1, "asymmetry": 0.17, "Vzz_axis": "towards a neighbouring C", "isotope": "35Cl", "quadrupole_coupling_size_MHz": 71.3, "highest_NQR_line_MHz": 35.8}}}, "ground_state": {"method": "r²SCAN+rVV10", "program": "dft", "energy_above_hull_meV_per_atom": 272, "magnetic_order": "none"}, "notes_on_the_results": {"notes": ["By Löwdin's projections, Cl2's p orbital along the axis of Vzz holds 1.27 electrons, and the two across it 1.93 each on average; Cl3's p orbital along the axis of Vzz holds 1.26 electrons, and the two across it 1.93 each on average; Cl4's p orbital along the axis of Vzz holds 1.26 electrons, and the two across it 1.93 each on average. These counts move charge from anions to cations, so they compare only between sites with like neighbours, and to about 0.03 electron. In our tests such counts followed large changes of a gradient, but not always those of about 10%.", "Where the asymmetry is near 1, Vzz's sign and axis say little.", "The remaining notes are on the crystal's structure and ground state.", "Its volume ends 5% smaller than in the measured structure from which it began. The calculation leaves out thermal and zero-point expansion."]}, "run_times": {"this_property": ["r²SCAN+rVV10 single point with electric field gradients (60 atoms, 60 k-points): 31 s on 16 vCPUs (AMD EPYC).", "r²SCAN+rVV10 single point (60 atoms, 60 k-points): 61 s on 16 vCPUs (AMD EPYC).", "Together these used 25 vCPU-minutes."]}}